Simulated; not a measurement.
{"formula": "Y6CuTe5", "space_group": "C2/m", "property": "relaxed structure and formation energy", "method": {"name": "r²SCAN+rVV10", "program": "dft"}, "notes": ["A learned potential took the relaxation's first steps, and DFT finished it. No distortion of lower symmetry was looked for, except any that an order of spins or orbitals brings, so the crystal may be unstable against one.", "The values with spin–orbit coupling rest on a further run, with no atom moved. All the others leave it out.", "The hull is built from a list of measured and predicted phases of these elements, in the same method. Most of those were relaxed by a learned potential and then loosely by DFT, which in a few left the potential's cell as it was.", "In our tests the cohesive energies of 22 transition metals missed by 0.4 eV per atom on average, and a compound carries its elements' errors in proportion.", "The states at the Fermi level are averaged over about 0.1 eV.", "A label such as Y1 counts that element's sites, in the structure's order.", "The formation energy is relative to hcp Y (ferromagnetic in r²SCAN+rVV10, unlike the real metal; the moments lower that metal by about 40 meV per Y atom), fcc Cu and trigonal Te.", "Our list of phases has no other structure of this formula, so none was compared."], "structure": {"cell": {"a": 7.5, "b": 12.925, "c": 7.464, "beta": 109.39}, "sites": [["Y", "4i", 0.2208, 0, 0.7642], ["Y", "8j", 0.2246, 0.1502, 0.2261], ["Cu", "2a", 0, 0, 0], ["Te", "2d", 0, 0.5, 0.5], ["Te", "4g", 0, 0.3357, 0], ["Te", "4h", 0, 0.1796, 0.5]], "relaxed_in": "r²SCAN+rVV10", "before_relaxation": {"source": "a calculated one from the Alexandria database", "space_group": "C2/m", "cell": {"a": 7.536, "b": 12.992, "c": 7.507, "beta": 109.43}, "sites": [["Y", "4i", 0.222, 0, 0.7618], ["Y", "8j", 0.2258, 0.1513, 0.2271], ["Cu", "2a", 0, 0, 0], ["Te", "2d", 0, 0.5, 0.5], ["Te", "4g", 0, 0.3362, 0], ["Te", "4h", 0, 0.1799, 0.5]]}}, "values": {"formation_energy_eV_per_atom": -1.383, "energy_above_hull_meV_per_atom": 0, "cohesive_energy_eV_per_atom": 4.94, "band_gap_eV": 0.0, "states_at_fermi_level_per_eV_per_atom": 0.29, "unenhanced_sommerfeld_coefficient_mJ_per_K2_per_mol_of_atoms": 0.68, "density_g_per_cm3": 6.01, "volume_Å3_per_atom": 28.44, "magnetic_order": "none", "formation_energy_with_spin_orbit_eV_per_atom": -1.375, "band_gap_with_spin_orbit_eV": 0.0, "states_at_fermi_level_with_spin_orbit_per_eV_per_atom": 0.29, "dimensions_of_bonding": 3, "is_polar": false, "nearest_neighbours_Å": {"Y–Cu": 2.75, "Y–Te": 3.07}, "neighbours": {"Y1": "1 Cu at 2.79 Å and 5 Te (2 at 3.09, 2 at 3.14 and 1 at 3.32 Å)", "Y2": "1 Cu at 2.75 Å and 5 Te at 3.07 to 3.24 Å", "Cu": "6 Y (4 at 2.75 and 2 at 2.79 Å) [octahedron]", "Te1": "6 Y (4 at 3.07 and 2 at 3.32 Å)", "Te2": "6 Y (2 at 3.08 and 4 at 3.09 Å)", "Te3": "6 Y (2 at 3.07, 2 at 3.14 and 2 at 3.24 Å)"}, "shortest_distances_of_other_pairs_Å": {"Y–Y": 3.88}, "lowest_mixture_of_other_formulas": [{"formula": "YTe", "space_group": "P6_3/mmc", "share_of_atoms": 0.833, "formation_energy_eV_per_atom": -1.578, "structure_is_by_analogy": true}, {"formula": "YCu", "space_group": "Pnma", "share_of_atoms": 0.167, "formation_energy_eV_per_atom": -0.232, "structure_is_from": "the Materials Project"}], "energy_above_that_mixture_meV_per_atom": -29}, "notes_on_the_results": {"notes": ["Through its 5 Te, each Y shares edges with 8 Y, and corners with 9 Y (Y–Te–Y 77 to 180°). That count leaves out Cu.", "The YTe in the mixture lies 35 meV per atom below a measured form, which is in space group Fm-3m (COD 9008769).", "The relaxed crystal is itself among the listed phases, one from Alexandria.", "No lower state came from starting with parallel spins."], "on_the_method": {"known_error": "On compounds with a large volume per atom in our tests, it missed measured formation enthalpies by 0.06 eV per atom and volumes by 1.7% on average. Its competing phases and elements may have used any of our builds. Put on one zero, their energies agreed within 0.13 meV per atom in nine of ten, but about one magnetic run in fifty ended in another state."}}, "run_times": {"relaxation_and_ground_state": ["The learned potential PET-MAD, first guess at the structure, which DFT may not use (12 atoms): 17 s on 4 vCPUs (AMD EPYC).", "r²SCAN+rVV10 single point (12 atoms, 3×3×3 k-mesh, spin-polarised): 15 s on 4 vCPUs (AMD EPYC).", "r²SCAN+rVV10 single point, 4 runs (12 atoms): from 5 s (96 k-points, light settings) to 11 s (96 k-points, spin-polarised, light settings) on 16 vCPUs (AMD EPYC), summing to 35 s.", "r²SCAN+rVV10 relaxation (12 atoms, 5×5×5 k-mesh, 5 steps): 18 s on 16 vCPUs (AMD EPYC).", "r²SCAN+rVV10 single point with band energies (12 atoms, 135 k-points, bands at 211 k-points): 21 s on 16 vCPUs (AMD EPYC).", "r²SCAN+rVV10 single point with density of states (12 atoms, 4×4×4 k-mesh, 8×8×8 k-mesh for the density of states): 13 s on 16 vCPUs (AMD EPYC).", "r²SCAN+rVV10+SOC single point with density of states (12 atoms, 4×4×4 k-mesh, 8×8×8 k-mesh for the density of states): 43 s on 16 vCPUs (AMD EPYC).", "Together these used 37 vCPU-minutes."]}}